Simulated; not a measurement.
{"property": "binding of a point defect to a dislocation", "host": "GaAs", "host_structure": "zinc-blende", "dislocation": "90° Shockley partial", "burgers_vector": "1/6⟨112⟩, 2.31 Å long", "line": "⟨110⟩", "glide_plane": "{111}", "core": "Ga core", "form": "glide set, with the double-period reconstruction", "defect": "Ge in place of Ga", "series": ["Substitutes for Ga, and its vacancy, at the 90° Shockley partial (Ga core; double period) in GaAs, by defect", "Ge in place of Ga at the dislocations of GaAs, by dislocation"], "definition": "The defect's energy in the perfect crystal less that at its best place found at the core, each over the same cell without it, so that a positive value means attraction. The defect is defined by the atoms added and removed, and may take any shape. The main value has the Fermi level at the middle of each method's own gap, and on each side the charge that HSE06 makes stable there, among those found. The cores' own bands keep their filling.", "cell": "A periodic cell of 576 atoms, 16.0 Å long along the line, has two straight dislocations of opposite sign, joined by a ribbon of intrinsic stacking fault. Each lies 20 Å from the nearest other, and the cell was strained to cancel its mean stress, except along the line. The two cores are chemically unlike, and can carry opposite charges, which shifts each one's electrostatic potential. One dislocation takes the defect.", "method": "Plane-wave PAW DFT in our DFT code, at 0 K, with no vibrations or spin–orbit coupling. Every run has a cutoff of 330 eV (the middle of its fade, and below the program's default for many elements), with our DFT code's larger frozen core for As, and Gaussian smearing of 0.01 eV. r²SCAN relaxed the structures, at its own lattice. The values in HSE06 and a dielectric-dependent r²SCAN hybrid (8.6% exact exchange, which is 1/ε∞ in r²SCAN) are single points on those. Each supercell's energy follows our DFT code's search for lower electronic states, magnetic ones included. The reference is a perfect supercell of 576 atoms with the same length along the line. Forces are under 0.02 eV/Å, at the k-point (¼, ¼, ¼). Charged cells have Kumagai and Oba's correction, with r²SCAN's static permittivity (a mean of 13.7), and the two cells are aligned by the potential at the atoms farthest from the cores. A charge counts only where our own test finds its carriers bound to the defect, and not spread through the cell or along a core. A carrier that only a hybrid's own relaxation would trap is missed.", "search": "At the core the learned potential PET-MAD made 64 relaxations, from unlike sites and from random leaps. At each charge of the main search another learned potential relaxed 44 starts. DFT relaxed 15 structures: the lowest of those and some sites picked for their strain or bonding, and at other charges its own lowest and some with a bond opened. The perfect crystal was searched likewise, with 6 in DFT.", "known_errors": "This kind of calculation missed its small check against measurements. In Si, r²SCAN binds neutral O 44% and neutral B 90% more strongly than measured, and neutral Au 53% more weakly, though measurements average over sites. A weaker check of sites, mostly against images of nitride alloys, passed with 9 of 10: in eight cases in GaN, AlN and diamond (four from one experiment) r²SCAN puts the solute on the observed side of the core, as its size alone would, and in GaN it picks the dislocation that gathers more Al, but not the one that gathers more Mg. Binding energies in other hosts, and the charge levels, are unchecked. In 15 repeats, a cell with 1.8 times the atoms changed r²SCAN's binding by 0.025 eV (3%) on average, and by up to 0.08 eV (20%) for a charged dopant in GaAs. In 5, a longer line changed it by 0.016 eV (1%) on average. In 29 random cases, two searches from different seeds, one twice as wide and neither with exchanges of atoms, gave main values within 0.05 eV in 25. For a vacancy and an interstitial in SiC they differed by 0.6 and 0.7 eV (19 and 66%). In 6 cases the energy at some charge differed by over 0.1 eV, so the other charges and the levels are less sure. On 67 bindings in 14 semiconductors, r²SCAN in VASP differed by 0.024 eV (2%) on average, and at most by 0.18 eV (43%), for Cu in InP. That leaves out five in which VASP ended in another spin state, and those in which it gave no value. In 58 tests of r²SCAN, PBEsol and RPBE on small cells, these settings gave forces within 0.5% of those at 600 eV with the default cores.", "doubts": ["A charged defect's binding here includes the electrostatic potential of a charged line, which depends on the distance to the other core, and in a real crystal on its screening."], "charge": {"at_the_core": 1, "in_the_perfect_crystal": 1}, "binding_energy_eV": {"r²SCAN": 0.83, "HSE06": 0.85, "dielectric-dependent r²SCAN hybrid": 0.86}, "agreement": "All find attraction. They span 0.03 eV, or 4% of their mean size.", "by_charge": {"+2": {"r²SCAN at the core": "3 As + 1 Ga at 2.45–2.57 Å, 1.0 μB, but not stable while the clean core is neutral, so the core itself may hold these carriers", "r²SCAN in the perfect crystal": "not calculated"}, "+1": {"r²SCAN at the core": "3 As + 1 Ga at 2.45–2.57 Å, 0.0 μB", "r²SCAN in the perfect crystal": "4 As at 2.46 Å, 0.0 μB", "binding_eV": {"r²SCAN": 0.83, "HSE06": 0.85}}, "0": {"r²SCAN at the core": "changes the other dislocation's bonds, probably by passing carriers to it", "r²SCAN in the perfect crystal": "4 As at 2.51–2.52 Å, 1.0 μB, and metastable, as freeing carriers to a band gains 0.29 eV"}, "−1": {"r²SCAN at the core": "changes the other dislocation's bonds, probably by passing carriers to it", "r²SCAN in the perfect crystal": "4 As at 2.53–2.54 Å, 0.0 μB, and metastable, as freeing carriers to a band gains 0.75 eV"}}, "charge_levels": {"about": "Transitions between the charges that count, in eV above the perfect crystal's valence edge, so with no shallow, hydrogen-like ones. HSE06 has only the charges that r²SCAN makes stable in or near its gap, at the core or in the crystal. The core's are given only within the window in which the clean core stays neutral, as judged by the clean array's bands and by opening a bond to trap two carriers. Here it's narrowed by a deeper trap, which separate runs found by relaxing a guest's charged form without the guest.", "r²SCAN": {"crystal's_gap": 0.96, "in_the_perfect_crystal": "none found", "window": [0.25, 0.82], "at_the_core": "none found", "binding_eV_with_the_Fermi_level_at_the_window's_ends": [0.83, 0.83]}, "HSE06": {"crystal's_gap": 1.36, "in_the_perfect_crystal": "none found", "window": [0.48, 1.19], "at_the_core": "none found", "binding_eV_with_the_Fermi_level_at_the_window's_ends": [0.85, 0.85]}}, "by_place": {"about": "r²SCAN's binding at each unlike place that it relaxed, with the charge +1 there and in the perfect crystal.", "columns": ["x from the core's middle (Å)", "y", "the clean site's volume (% over the crystal's)", "nearest atoms", "binding (eV)"], "rows": [[-3.0, 0.6, 2.7, "3 As + 1 Ga at 2.45–2.57 Å", 0.83], [2.8, 0.6, 3.8, "3 As + 1 Ga at 2.44–2.58 Å", 0.83], [-0.8, 0.6, -0.3, "3 As + 1 Ga at 2.44–2.53 Å", 0.82], [2.2, 3.8, -5.1, "4 As at 2.42–2.45 Å", 0.48], [-0.2, -2.8, 6.9, "4 As at 2.48–2.55 Å", 0.12], [9.3, -9.4, 0.1, "4 As at 2.46–2.47 Å", 0.0, "between the dislocations"]]}, "structures_in_r²SCAN": {"about": "Of the main states. Atoms are given in Å from the guest, with z along the line, and at the core y normal to {111}. The crystal's nearest neighbours are 2.45 Å apart. A Löwdin charge depends on its basis, and suits only a comparison of the two places.", "clean_core": {"period_ang": 8.02, "in_8.02_ang_of_line": {"rings_of_3_4_5_or_7_atoms": {"5": 4, "7": 8}, "atoms_without_their_four_usual_neighbours": {"Ga bonded to 3 As and 1 Ga": 4}}, "shortest_and_longest_bonds_ang": {"Ga–As": [2.4, 2.6], "Ga–Ga": [2.47, 2.47]}, "least_and_greatest_bond_angle_deg": [92, 136]}, "at_the_core": {"ang_from_the_core's_middle": 3.0, "side": "the extra half-plane's (compressed)", "clean_site's_Voronoi_volume_percent_over_the_crystal's": 2.7, "clean_site's_neighbours": {"As": 3, "Ga": 1}, "electron's_potential_energy_at_the_clean_site_over_the_far_atoms'_eV": 0.73, "nearest_atoms": "3 As + 1 Ga at 2.45–2.57 Å", "ang_off_its_site": 0.02, "host_atoms_that_moved_over_0.3_bonds": 0, "Lowdin_charge_e": 0.15, "moment_added_to_the_cell_muB": 0.0, "charge_correction_eV": 0.05, "atoms": ["Ge 0.00 0.00 0.00", "As -1.34 -1.00 1.79", "As -0.52 2.39 -0.28", "As -1.07 -0.95 -2.07", "Ga 2.33 -0.01 1.10", "Ga 1.78 3.19 -0.38", "Ga -0.19 -0.19 3.80", "As 3.65 -0.98 -0.66", "Ga -0.77 -3.44 1.72", "Ga -1.61 3.14 1.77", "As 2.84 2.33 1.62", "Ga -3.64 -0.17 1.76", "As 2.09 -1.01 3.36", "Ga -3.48 -0.17 -2.21", "Ga -0.73 -3.43 -2.20", "As 0.62 -4.12 -0.25", "Ga -1.61 3.12 -2.34", "Ga -0.16 -0.20 -4.23", "As -0.46 2.28 3.73", "As 2.89 2.32 -2.40"]}, "in_the_perfect_crystal": {"nearest_atoms": "4 As at 2.46 Å", "ang_off_its_site": 0.0, "host_atoms_that_moved_over_0.3_bonds": 0, "Lowdin_charge_e": 0.25, "moment_added_to_the_cell_muB": 0.0, "charge_correction_eV": 0.06, "atoms": ["Ge 0.00 0.00 0.00", "As 0.00 2.46 0.00", "As -2.32 -0.82 0.00", "As 1.16 -0.82 -2.01", "As 1.16 -0.82 2.01", "Ga -3.47 0.02 -2.03", "Ga -1.17 3.27 -2.03", "Ga -3.47 0.02 2.03", "Ga -1.18 3.27 2.03", "Ga 2.35 3.27 0.00", "Ga 1.15 -3.31 -1.99", "Ga 3.50 0.02 -1.99", "Ga 1.15 -3.30 1.99", "Ga 3.50 0.02 1.99", "Ga -0.03 0.02 -4.03", "Ga -2.30 -3.31 0.00", "Ga -0.03 0.02 4.03"]}}, "run_times": ["r²SCAN relaxation of the host alone in the dipole's cell, with a search for lower electronic states, in our DFT code (576 atoms): 49 s on one H100.", "a search of a defect's sites and shapes, with the learned potential PET-MAD, 2 runs (576 atoms): 189 to 198 s each on 16 vCPUs (AMD EPYC).", "r²SCAN relaxation of the defect in the dipole's cell, with a search for lower electronic states, in our DFT code, 15 runs (576 atoms): 47 to 294 s each on one H100.", "relaxations with a learned potential, and not DFT, 7 runs (576 atoms): 2 to 11 s each on one shared H100.", "HSE06 single point of the defect in the dipole's cell, with a search for lower electronic states, in our DFT code, 2 runs (576 atoms): 102 to 112 s each on one H100.", "HSE06 single point of the host alone in the dipole's cell, with a search for lower electronic states, in our DFT code (576 atoms): 87 s on one H200.", "r²SCAN relaxation of carriers that the clean core traps, in the dipole's cell, with a search for lower electronic states, in our DFT code, 2 runs (576 atoms): 49 to 93 s each on one H200.", "HSE06 single point of carriers that the clean core traps, in the dipole's cell, with a search for lower electronic states, in our DFT code (576 atoms): 87 s on one H200.", "dielectric-dependent r²SCAN hybrid single point of the defect in the dipole's cell, with a search for lower electronic states, in our DFT code (576 atoms): 127 s on one H100.", "dielectric-dependent r²SCAN hybrid single point of the host alone in the dipole's cell, with a search for lower electronic states, in our DFT code (576 atoms): 120 s on one H200.", "r²SCAN relaxation of the host alone in the perfect supercell, with a search for lower electronic states, in our DFT code (576 atoms): 41 s on one H100.", "r²SCAN relaxation of the defect in the perfect supercell, with a search for lower electronic states, in our DFT code, 6 runs (576 atoms): 44 to 150 s each on one H100.", "HSE06 single point of the defect in the perfect supercell, with a search for lower electronic states, in our DFT code, 2 runs (576 atoms): 98 to 116 s each on one H100.", "HSE06 single point of the host alone in the perfect supercell, with a search for lower electronic states, in our DFT code (576 atoms): 87 s on one H200.", "dielectric-dependent r²SCAN hybrid single point of the defect in the perfect supercell, with a search for lower electronic states, in our DFT code (576 atoms): 123 s on one H100.", "dielectric-dependent r²SCAN hybrid single point of the host alone in the perfect supercell, with a search for lower electronic states, in our DFT code (576 atoms): 114 s on one H200."]}